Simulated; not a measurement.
{"formula": "CuInSe2", "space_group": "I-42d", "property": "Seebeck coefficient against doping and temperature", "of": {"carriers": "electrons"}, "method": {"name": "Boltzmann equation at a constant relaxation time, on HSE06's bands with spin–orbit coupling, as our own script fitted them to its levels and r²SCAN's", "program": "The DFT code and BoltzTraP2 26.3.1", "known_error": "In our tests on five undoped semimetals at 300 K, it had the wrong sign in two, and missed the measured coefficients by 8 to 79 μV/K, while it gave another, Fe₂VAl, a false gap of about 1 eV. In our tests on 16 doped crystals with gaps under 1 eV in r²SCAN, it missed 66 measured coefficients by 20 μV/K in the median, and nine in ten by under 70."}, "notes": ["BoltzTraP2 interpolated the bands from 139 k-points that symmetry leaves distinct, and misses further points near the edges by about 3 meV.", "Each mass is that of one parabolic band with as many electrons and the same conductivity or Seebeck coefficient. Those are of the electrons alone, and count the undoped crystal's own among them.", "The values without an axis are for grains of all orientations side by side.", "While one sign of carrier conducts, the coefficient depends on how the relaxation time changes with energy, and not on its length. The second set of values has scattering in proportion to the density of states, which in doped crystals missed measurements by more, nearly always falling short, and sometimes had the wrong sign.", "The highest power factor is sought among the dopings of 10¹⁷ to 10²¹ per cm³ that give the coefficient the carriers' own sign, and leave the Fermi level within 0.5 eV of the gap.", "Doping only moves the Fermi level in the static crystal's bands, which is crude at 10²¹ per cm³. Phonon drag and polarons are left out, and whether the crystal can be so doped or so heated isn't calculated.", "The remaining notes are on the crystal's structure and ground state.", "r²SCAN puts Cu's and Ag's filled d levels too high, so such a compound's gap is typically 0.6 to 1.1 eV too narrow, and can close."], "caution": "Some of these results are doubtful; see the notes after them.", "values": {"seebeck_coefficient_microvolt_per_K": null}, "structure": {"cell": {"a": 5.803, "c": 11.672}, "sites": [["Cu", "4a", 0, 0, 0], ["In", "4b", 0, 0, 0.5], ["Se", "8d", 0.2203, 0.25, 0.125]], "relaxed_in": "r²SCAN", "starting_structure": "a measured one from the Crystallography Open Database"}, "ground_state": {"method": "r²SCAN", "program": "dft", "energy_above_hull_meV_per_atom": 0, "magnetic_order": "none"}, "notes_on_the_results": {"notes": ["The fit to HSE06's levels misses by more than our check allows. So the figures are only a guide, and aren't counted as this crystal's values.", "The bands are r²SCAN's, corrected by a fit to HSE06's own levels at 62 k-points. Near the edges the fit misses a point that is left out of it by about 42 meV, on average.", "The bands have a gap of 0.70 eV, against next to no gap or overlap in r²SCAN with spin–orbit coupling. HSE06 was made self-consistent on a thin k-mesh, which can widen a narrow gap by about 0.05 eV.", "Within 0.3 eV of their bottom, the conduction bands have minima at Γ (one valley). Near the valence band's top the fit misses one of HSE06's own levels by 33 meV.", "If the real crystal has a gap, even HSE06 may leave it too narrow or closed, since the structure was relaxed without one, which can move the bonds that set it.", "The undoped crystal's own electrons and holes change the coefficient by 10 μV/K or more up to 10¹⁸ per cm³ at 900 K, and the second set's often at heavier doping and lower temperature too. Those values hang on the gap, and on giving electrons and holes the same relaxation time.", "The undoped values hang on the gap, and the coefficient above all on the assumption that electrons and holes have the same relaxation time. At 600 K they hold only for a perfect crystal, since a real one's defects can outnumber so few carriers. At 300 K the gap is too wide for the sums to give them.", "A null Seebeck coefficient at one doping is where the Fermi level would lie over 0.5 eV beyond the gap, which wasn't calculated."]}, "run_times": {"this_property": ["r²SCAN+SOC single point with band energies, 7 runs (8 atoms, 245 k-points): from 34 s (bands at 27 k-points) to 1.7 min (bands at 87 k-points) on 16 vCPUs, summing to 6.5 min.", "Gaussian-process model of a hybrid's correction to the bands, 5 runs: 1 to 2 s each on 4 vCPUs, summing to 8 s.", "HSE06+SOC single point with band energies, 4 runs (8 atoms, 16 k-points, light settings): from 5.3 min (bands at 13 k-points) to 14 min (bands at 18 k-points) on 16 vCPUs, summing to 37 min.", "BoltzTraP2, band interpolation and Boltzmann transport (8 atoms, 10 bands, 139 irreducible k-points): 8 s on 4 vCPUs (Intel Xeon).", "BoltzTraP2, band interpolation and search for valleys (8 atoms, 10 bands, 139 irreducible k-points): 9 s on 4 vCPUs (Intel Xeon).", "Together these used 12 vCPU-hours."]}}